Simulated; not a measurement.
{"film": "hydrogenated amorphous silicon nitride (SiN:H) with 20% H", "guest": "Ag", "charge": "0", "method": "Plane-wave PAW DFT in our DFT code, at Γ, in fixed periodic cells with one added atom of the guest. Many starts were proposed by a learned potential, and r²SCAN found every structure here, with a cutoff of 330 eV, coarse grids and a held total spin. Energies are single points at those structures, with a free spin and the program's search for lower electronic states, in r²SCAN, r²SCAN+rVV10 and PBEsol at 570 eV, and in HSE06 and DD-PBE0 at 510 eV. (The cutoffs are smooth, and the program's warnings quote their upper ends, 10% higher.) Another method may prefer another site, spin or path than r²SCAN's. DD-PBE0 is PBE0 with 1/ε∞ of exact exchange, here 0.28. A full shell with a wide gap was tested for a magnetic state only in r²SCAN. There is no spin–orbit coupling, and no thermal or zero-point term. A cell's highest filled and lowest empty Kohn–Sham levels are given where they lie at the guest, shifted for its images, which can put them outside the gap.", "cells": "The film is modelled by 5 periodic cells, with no surface, which were chosen from 12 for a low energy and a wide gap. Each was built from chosen groups, with no dangling bond, by Wooten, Winer and Weaire's bond switching on our own rough springs, at a chosen 2.5 g/cm³, so its chemistry is assumed, and a deposited film has more defects. The learned potential PET-MAD-S 1.6 then relaxed each, with or without a brief anneal, and kept whichever of 40 or more local disturbances lowered it, and r²SCAN+rVV10 relaxed it to zero stress. This record uses 4 of them. Once relaxed, the fourth has one twofold N.", "check_against_measurements": "This film and charge haven't been checked. In the method's main check, which it missed, singly charged ions' barriers in SiO₂ and As₂Se₃ were about a quarter too low. Six looser comparisons were from 56% too low to 31% too high, and four disputed or doubtful measurements were missed by factors of 2 to 9.", "known_errors": "Cells' barriers scatter by a median 21% of their mean. A missed chain leaves a barrier too high, and a missed site too low. Searched twice as hard from another seed, 11 barriers under 2.8 eV moved by a mean of 7% (37% at worst). Higher ones are usually too high: 11 moved by a mean of 12% (39% at worst), mostly downwards. The RPA, at r²SCAN's structures, differed from 113 full shells' barriers by a mean of 4%, and VASP's r²SCAN from 14 barriers by 1%. In cells four times as large, 9 barriers at charge +1 moved by a mean of 1.4%, and 3 other saddles weren't found again. Real films have rarer and deeper traps, and other defects, than a few small cells do.", "film_alone": {"atoms_in_a_cell": {"Si": 44, "N": 62, "H": 26}, "density_g_per_cm3": 2.55, "r²SCAN_permittivity_at_Γ_as_a_median_of_three_cells": {"static": 6.71, "optical": 3.53}, "gap_at_Γ_eV": {"r²SCAN": 4.3, "r²SCAN+rVV10": 4.19, "PBEsol": 3.71, "HSE06": 5.17, "DD-PBE0": 6.19}, "flaws_summed_over_these_cells": {"N with 4 bonds": 1, "N with 2 bonds": 1}}, "definitions": "A cell's barrier is the highest top on the lowest chain of hops found that takes the guest from its lowest site to a site at least 10 Å away, and counts from the lowest site. The search, in r²SCAN, pulled the guest from the low sites in many directions, ran elastic bands between some of them, converged the saddles that mattered, and relaxed to both sides of each. The other methods were run only at the first site and r²SCAN's one or two highest tops, so they can miss their own highest. It's that atom's own barrier, with no field and no other defect. The charge is the whole cell's, and the barrier has no correction for its images. The film's strain energy is that of its atoms as they stand, with the guest taken away, over the untouched film. Its lasting change compares the last site with the first, each emptied and relaxed. Two of the film's atoms count as bonded up to 0.33 Å over their covalent radii's sum, unless both are Si, Ge, B or P and they share two or more N, O or C neighbours. A bond is listed as broken or made only if their distance also changes by over 0.5 Å, and a metal's contacts with metals, Si or Ge aren't listed.", "this_charge's_mean_energy_over_the_stablest_at_mid-gap_eV": {"r²SCAN": 0.47, "HSE06": 0.79}, "methods_spread_percent_of_r²SCAN's": 6, "methods_agree_on_the_cells'_order": false, "by_cell": {"cell 1": {"search": "131 pulls and 7 bands met 51 sites and 10 converged saddles, in 4,693 force calls, of which the last 3,875 gained little or nothing.", "r²SCAN": {"lowest_site": {"film's_bonds_changed": {"broken": {"Si–N": 1}}, "neighbours_Å": "N 2.40, Si 2.42, N 2.57", "guest's_Bader_charge_e": 0.24, "cell's_moment_μB": 1.0, "guest's_Hirshfeld_moment_μB": 0.26, "highest_filled_level": {"over_the_film's_valence_edge_eV": 0.78, "share_on_the_guest": 0.27}, "lowest_empty_level": {"over_the_film's_valence_edge_eV": 1.89, "share_on_the_guest": 0.3}, "film's_strain_energy_eV": 1.98}, "highest_top": {"distance_from_the_lowest_site_Å": 7.9, "film's_bonds_changed_since_then": "none", "neighbours_Å": "H 1.97, N 2.36", "guest's_Bader_charge_e": 0.59, "cell's_moment_μB": 1.0, "lowest_empty_level": {"over_the_film's_valence_edge_eV": 2.49, "share_on_the_guest": 0.36}, "film's_strain_energy_eV": 2.91, "atoms_within_3.6_Å_of_the_guest_xyz": "H 1.80 -0.34 -0.71; N -1.91 1.18 0.73; H -1.45 1.41 1.60; N -1.15 1.74 -1.87; H 0.20 -2.33 -1.69; Si -1.62 2.51 -0.43; H 1.06 -2.51 1.38; H 2.70 -0.48 1.41; H -2.75 -0.33 -1.37; H -1.77 -2.24 1.25; N -0.50 -0.12 3.10; H 0.05 0.73 3.19; H -0.43 2.18 -2.45; N 0.43 -2.54 2.18; Si 3.04 -1.27 -0.78; H -2.08 -2.27 -1.58; N -0.22 3.49 -0.09"}, "hops": [{"top_eV": 1.19, "neighbours_at_the_top_Å": "H 1.99, N 2.44", "next_site_eV": 1.05, "neighbours_there_Å": "H 2.10, N 2.36, N 2.47, N 2.54", "guest_moves_Å": 6.9, "film's_largest_move_Å": 1.1, "lesser_sites_passed": 4}, {"top_eV": 1.23, "neighbours_at_the_top_Å": "H 1.97, N 2.36", "next_site_eV": 0.34, "guest_moves_Å": 6.0, "film's_largest_move_Å": 1.2, "lesser_sites_passed": 1}], "film's_bonds_changed_at_the_end": "none", "lasting_change_in_the_film_eV": 0.0}}, "cell 2": {"search": "321 pulls and 11 bands met 96 sites and 28 converged saddles, in 12,740 force calls, of which the last 3,742 gained little or nothing.", "r²SCAN": {"lowest_site": {"film's_bonds_changed": "none", "neighbours_Å": "H 2.17, N 2.27, H 2.33, N 2.39, Si 2.58", "guest's_Bader_charge_e": 0.26, "cell's_moment_μB": 1.0, "guest's_Hirshfeld_moment_μB": 0.24, "highest_filled_level": {"over_the_film's_valence_edge_eV": 2.01, "share_on_the_guest": 0.22}, "lowest_empty_level": {"over_the_film's_valence_edge_eV": 3.15, "share_on_the_guest": 0.23}, "film's_strain_energy_eV": 0.93, "atoms_within_3.6_Å_of_the_guest_xyz": "H 1.76 1.24 0.30; N -1.56 1.48 -0.74; H -0.47 0.38 2.25; N 0.60 -2.14 -0.88; Si 1.02 -2.19 0.90; H -1.31 2.31 -0.19; H 1.65 0.08 -2.15; H -0.34 -2.50 -1.04; N -0.97 -0.30 2.81; Si -3.17 0.91 -0.11; Si -1.42 1.85 -2.48; N 1.31 -1.82 2.65; N 2.23 -0.61 -2.63; Si 1.63 -2.21 -2.23; Si 3.26 1.33 0.54; N -3.09 0.86 1.64"}, "highest_top": {"distance_from_the_lowest_site_Å": 7.6, "film's_bonds_changed_since_then": "none", "neighbours_Å": "N 2.16, N 2.25, N 2.48, Si 2.58", "guest's_Bader_charge_e": 0.54, "cell's_moment_μB": 1.0, "film's_strain_energy_eV": 2.74}, "hops": [{"top_eV": 1.18, "neighbours_at_the_top_Å": "H 1.85, H 2.19, H 2.29", "next_site_eV": 0.09, "neighbours_there_Å": "H 2.27, N 2.44", "guest_moves_Å": 4.6, "film's_largest_move_Å": 1.2, "lesser_sites_passed": 3}, {"top_eV": 1.05, "neighbours_at_the_top_Å": "H 2.10, H 2.33, N 2.50, Si 2.74", "next_site_eV": 0.41, "neighbours_there_Å": "H 2.27, N 2.44", "guest_moves_Å": 0.0, "film's_largest_move_Å": 2.2, "lesser_sites_passed": 2}, {"top_eV": 1.21, "neighbours_at_the_top_Å": "H 1.79, H 2.05, H 2.23, H 2.24", "next_site_eV": 0.2, "guest_moves_Å": 4.5, "film's_largest_move_Å": 1.3, "lesser_sites_passed": 1}, {"top_eV": 1.43, "neighbours_at_the_top_Å": "H 1.96, N 2.40, N 2.40, Si 2.71, N 2.73", "next_site_eV": 0.64, "neighbours_there_Å": "H 1.88, N 2.31, N 2.43", "guest_moves_Å": 4.7, "film's_largest_move_Å": 1.4, "lesser_sites_passed": 2}, {"top_eV": 1.53, "neighbours_at_the_top_Å": "H 2.01, N 2.48, N 2.66, N 2.69, N 2.74", "next_site_eV": 0.87, "neighbours_there_Å": "H 2.24, N 2.49, N 2.52, N 2.58, N 2.76", "guest_moves_Å": 4.2, "film's_largest_move_Å": 0.3}, {"neighbours_at_the_top_Å": "N 2.16, N 2.25, N 2.48, Si 2.58", "next_site_eV": 0.73, "neighbours_there_Å": "H 2.29, N 2.35", "guest_moves_Å": 5.2, "film's_largest_move_Å": 1.8, "lesser_sites_passed": 1}], "film's_bonds_changed_at_the_end": "none", "lasting_change_in_the_film_eV": 0.28}}, "cell 3": {"search": "148 pulls and 4 bands met 37 sites and 12 converged saddles, in 4,664 force calls, of which the last 3,671 gained little or nothing.", "r²SCAN": {"lowest_site": {"film's_bonds_changed": "none", "neighbours_Å": "H 2.28, N 2.42, Si 2.48, N 2.53, N 2.62", "guest's_Bader_charge_e": 0.32, "cell's_moment_μB": 1.0, "guest's_Hirshfeld_moment_μB": 0.26, "highest_filled_level": {"over_the_film's_valence_edge_eV": 1.81, "share_on_the_guest": 0.26}, "lowest_empty_level": {"over_the_film's_valence_edge_eV": 2.78, "share_on_the_guest": 0.27}, "film's_strain_energy_eV": 0.96, "atoms_within_3.6_Å_of_the_guest_xyz": "H 0.51 0.67 -2.12; N -1.72 -0.43 1.64; Si -1.27 -1.42 -1.58; N 1.75 0.67 1.70; N 1.95 -1.75 0.08; N -2.71 -0.54 -0.80; H -1.32 -0.91 2.44; Si 2.22 -1.08 1.68; N 2.71 0.78 -1.03; Si -2.14 1.17 1.95; N -0.76 2.12 2.25; N 0.26 -2.53 -1.92; Si 2.74 1.60 0.52; Si 2.92 -0.95 -1.19; Si 0.68 1.37 2.94; Si -3.05 -1.20 0.75; Si 1.04 -3.21 -0.50; N -2.94 1.71 0.58; Si 0.75 1.94 -2.82; Si -3.20 1.07 -0.98; N -1.49 -0.62 -3.14; H 2.05 2.90 0.41"}, "highest_top": {"distance_from_the_lowest_site_Å": 6.8, "film's_bonds_changed_since_then": "none", "neighbours_Å": "H 2.30, N 2.41, N 2.46", "guest's_Bader_charge_e": 0.58, "cell's_moment_μB": 1.0, "film's_strain_energy_eV": 2.24}, "hops": [{"top_eV": 1.15, "neighbours_at_the_top_Å": "H 1.92, H 2.34, N 2.38", "next_site_eV": 0.98, "neighbours_there_Å": "H 1.97, N 2.35, N 2.40", "guest_moves_Å": 5.4, "film's_largest_move_Å": 0.6, "lesser_sites_passed": 1}, {"top_eV": 1.37, "neighbours_at_the_top_Å": "H 2.30, N 2.41, N 2.46", "next_site_eV": 0.0, "neighbours_there_Å": "H 2.28, N 2.42, Si 2.48, N 2.53, N 2.62", "guest_moves_Å": 6.8, "film's_largest_move_Å": 0.6, "lesser_sites_passed": 1}], "film's_bonds_changed_at_the_end": "none", "lasting_change_in_the_film_eV": 0.0}}, "cell 4": {"search": "159 pulls and 10 bands met 52 sites and 3 converged saddles, in 5,829 force calls, of which the last 4,039 gained little or nothing.", "r²SCAN": {"lowest_site": {"film's_bonds_changed": "none", "neighbours_Å": "N 2.50", "guest's_Bader_charge_e": 0.02, "cell's_moment_μB": 1.0, "guest's_Hirshfeld_moment_μB": 0.58, "highest_filled_level": {"over_the_film's_valence_edge_eV": 1.7, "share_on_the_guest": 0.49}, "lowest_empty_level": {"over_the_film's_valence_edge_eV": 2.82, "share_on_the_guest": 0.46}, "film's_strain_energy_eV": 0.06, "atoms_within_3.6_Å_of_the_guest_xyz": "N -1.62 0.70 -1.77; H 2.12 1.24 -0.93; H 1.95 1.37 1.12; H 0.65 1.12 2.61; N -2.20 -0.49 2.04; H -1.47 -0.54 2.74; H -1.14 -1.81 -2.42; Si -1.26 -0.47 -3.00; Si -3.19 0.37 -0.96; N -3.08 1.61 0.22; N -3.31 -1.21 -0.18; N 2.53 2.11 -1.26; Si -2.70 -1.96 1.24; N 2.42 2.24 1.39"}, "highest_top": {"distance_from_the_lowest_site_Å": 9.5, "film's_bonds_changed_since_then": {"made": {"Si–N": 1}}, "neighbours_Å": "H 1.66, H 2.24, N 2.35, N 2.43", "guest's_Bader_charge_e": 0.42, "cell's_moment_μB": 1.0, "guest's_Hirshfeld_moment_μB": 0.09, "film's_strain_energy_eV": 3.42}, "hops": [{"top_eV": 0.41, "neighbours_at_the_top_Å": "H 2.24, H 2.28, N 2.38", "next_site_eV": 0.07, "neighbours_there_Å": "N 2.32, N 2.64", "guest_moves_Å": 5.0, "film's_largest_move_Å": 0.3, "lesser_sites_passed": 1}, {"top_eV": 2.34, "neighbours_at_the_top_Å": "H 1.66, H 2.24, N 2.35, N 2.43", "next_site_eV": 1.62, "neighbours_there_Å": "H 1.94, N 2.31, N 2.42, N 2.53", "guest_moves_Å": 6.7, "film's_largest_move_Å": 1.7, "lesser_sites_passed": 1}], "film's_bonds_changed_at_the_end": {"made": {"Si–N": 1}}, "lasting_change_in_the_film_eV": 0.0}}}, "doubts": ["Some of these results are doubtful; see the notes after them."], "notes_on_the_results": {"doubts": ["At the highest top in cell 1, in r²SCAN, r²SCAN+rVV10, PBEsol, HSE06 and DD-PBE0, much of the spin lies in the film, away from the guest.", "At the highest top in cell 2, in r²SCAN, r²SCAN+rVV10, PBEsol and HSE06, an electron lies in the film, away from the guest.", "At the highest top in cell 2, in DD-PBE0, much of the spin lies in the film, away from the guest.", "At the highest top in cell 3, in r²SCAN, r²SCAN+rVV10, PBEsol and HSE06, an electron lies in the film, away from the guest.", "At the highest top in cell 3, in DD-PBE0, much of the spin lies in the film, away from the guest.", "At the highest top in cell 4, in r²SCAN+rVV10 and PBEsol, an electron lies in the film, away from the guest.", "At the highest top in cell 4, in r²SCAN, HSE06 and DD-PBE0, much of the spin lies in the film, away from the guest."]}, "run_times": ["further relaxations at one charge, in r²SCAN at the searches' cutoff, in our DFT code, 4 runs (133 atoms): 70 to 87 s each on one H100.", "a stretch of the search for hops, in r²SCAN at the searches' cutoff, in our DFT code, 5 runs (133 atoms): 732 to 1,438 s each on one H100.", "bands that could complete a lower chain, in r²SCAN at the searches' cutoff, in our DFT code, 3 runs (133 atoms): 68 to 123 s each on one H100.", "single points in r²SCAN, with the search for lower states, in our DFT code, 10 runs (132 to 133 atoms): 51 to 491 s each on 8 vCPUs (AMD EPYC 9755).", "single points in r²SCAN, then r²SCAN+rVV10, then PBEsol, with the search for lower states, in our DFT code, 9 runs (133 atoms): 142 to 403 s each on 8 vCPUs (AMD EPYC 9755).", "single points in HSE06, then DD-PBE0, with the search for lower states, in our DFT code, 9 runs (133 atoms): 21 to 66 s each on one H100.", "relaxations of the film with the guest taken out, in r²SCAN at the searches' cutoff, in our DFT code, 4 runs (132 atoms): 164 to 205 s each on 4 vCPUs (AMD EPYC 9755)."]}